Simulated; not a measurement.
{"formula": "LiPbClF2", "space_group": "Cmcm", "property": "orbital make-up of the electronic states", "method": {"name": "r²SCAN, with Löwdin's projections of the states", "program": "our DFT code", "known_error": "In our tests on 61 crystals, our DFT code and VASP agreed within 0.05 eV on a centre and 1 point on a share nine times in ten, but another choice of orbitals often changes a share by 10 to 60% of itself, and typically moves a centre by 0.1 eV, or by 0.3 for an early metal's d and 0.7 for a metal's p."}, "notes": ["Our DFT code projects the states on free atoms' orbitals, made orthogonal by Löwdin's method, and our own script averages over energy, so counts and shares are approximate.", "A shell's centre is the mean energy of the middle 80% of its filled states, over all its element's atoms, and its marks are the means around their 10% and 90% points. Its count includes its share of the bonds, so a formally empty shell has one too.", "What a shell has below the lowest energy that is counted, as in the 2s bands of N, O and F, is left out, so its count can be short.", "Energies are from the valence-band top, and states are counted down to −12 eV, or −17 for Pb 6s. A shell may have gaps between its marks, so its centre is a mean and needn't be a level. Weight in a distant band can pull a mark far out, and the centre too.", "The shares of the highest filled and the lowest empty state are means over any states that are degenerate with them. Those within 0.3 eV can differ, since a flatter band nearby can outweigh that state.", "The rest of the states lies in shells that aren't named, such as most elements' outer s, or in no orbital, as between the atoms. Most metals' empty p shells aren't projected on, so their neighbours' counts and shares take in part of that weight.", "These states are calculated without spin–orbit coupling, which would split Pb 6p.", "The remaining notes are on the crystal's structure and ground state.", "Without spin–orbit coupling, the gap in r²SCAN of a halide of Tl or Pb is typically about 10% too narrow.", "With spin–orbit coupling a gap in r²SCAN is usually too narrow, so it needn't be nearer the real one than the gap without."], "values": {"filled_shells": {"Pb 6s": {"electrons_per_atom": 1.9, "centre_eV": -4.98, "lower_mark_eV": -6.8, "upper_mark_eV": -0.2}, "Pb 6p": {"electrons_per_atom": 0.8, "centre_eV": -2.89, "lower_mark_eV": -4.1, "upper_mark_eV": -1.2}, "Cl 3p": {"electrons_per_atom": 5.5, "centre_eV": -1.1, "lower_mark_eV": -2.8, "upper_mark_eV": -0.2}, "F 2p": {"electrons_per_atom": 5.7, "centre_eV": -3.07, "lower_mark_eV": -4.5, "upper_mark_eV": -2.0}}, "shares_within_0.3_eV_of_the_valence_band_top_percent": {"Cl 3p": 61, "Pb 6s": 22, "F 2p": 15, "the rest": 1}, "shares_within_0.3_eV_of_the_conduction_band_bottom_percent": {"Pb 6p": 75, "F 2p": 5, "Cl 3p": 1, "the rest": 18}, "shares_of_the_highest_filled_state_percent": {"Cl 3p": 50, "Pb 6s": 28, "F 2p": 21, "the rest": 1}, "shares_of_the_lowest_empty_state_percent": {"Pb 6p": 69, "F 2p": 4, "Cl 3p": 3, "the rest": 25}}, "structure": {"cell": {"a": 5.54, "b": 11.818, "c": 5.396}, "sites": [["Li", "4c", 0, 0.0196, 0.25], ["Pb", "4c", 0, 0.3741, 0.25], ["Cl", "4c", 0, 0.7584, 0.25], ["F", "8e", 0.2416, 0, 0]], "relaxed_in": "r²SCAN", "starting_structure": "a calculated one from the Open Quantum Materials Database"}, "ground_state": {"method": "r²SCAN", "program": "our DFT code", "energy_above_hull_meV_per_atom": 63, "magnetic_order": "none"}, "run_times": {"this_property": ["Our DFT code, r²SCAN single point with density of states (10 atoms, 5×5×5 k-mesh, 11×11×11 k-mesh for the density of states): 15 s on 16 vCPUs (Intel Xeon)."]}}